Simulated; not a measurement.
{"title": "HCl splitting its H–Cl bond, from starts over HfCl₂ and O, on bare monoclinic HfO₂(001) (after 2 HCl)", "sort": "a cation's further halogenation", "process": "chemical etching, by neutral molecules or atoms in a vacuum, with no ions, light or solvent", "equation": "*HfCl₂ + HCl(g) → *HfCl₂–Cl + H (on 1 O), where Cl101 is shared with Hf83", "notation": "A star marks an atom that is bound to the rest of the solid, a dot a dangling bond, and (g) one molecule or atom in the gas. A cation is written with every halogen that touches it, shared ones included, and without its other anions, so that isn't its valence.", "surface": "bare monoclinic HfO₂(001). The surface had already been through *Hf + *O + HCl(g) → *Hf–Cl + *O–H. Then came *HfCl + *O + HCl(g) → *HfCl–Cl + *O–H. Each earlier step gave the lowest such product that a search found, whatever its barrier.", "molecules": ["HCl, hydrogen chloride"], "series": [{"series": "A molecule parts over two of the surface's atoms (the etchant: HCl; the proton's relay: none; the earlier steps: 2 × HCl on one cation; the atoms to which its halves are drawn: a cation and O)", "what_changes": "the surface and its site", "here": "bare monoclinic HfO₂(001); Hf and O"}, {"series": "A molecule parts over two of the surface's atoms (the etchant: HCl; the proton's relay: none; the surface: bare monoclinic HfO₂(001); the atoms to which its halves are drawn: Hf and O; the earlier steps' gas: HCl)", "what_changes": "the number of earlier steps on that atom", "here": "2"}, {"series": "A molecule parts over two of the surface's atoms (the etchant: HX; the proton's relay: none; the surface: bare monoclinic HfO₂(001); the earlier steps: 2 × HX on one Hf; the atoms to which its halves are drawn: Hf and O)", "what_changes": "the halogen X", "here": "Cl"}], "method": {"slab": "The slab was cut from the bulk crystal, with 4 trilayers, of which the lowest is held. Its back is bare and relaxed. For this record DFT relaxed all but the 24 held atoms of the slab's 100 (Hf₃₂H₂O₆₄Cl₂), in a periodic cell of 10.18 by 10.37 Å at 90° (1.06 nm²) that is 25 Å high.", "dft": "Plane-wave PAW DFT, with a cutoff of 540 eV (around which the plane waves fade out), the Γ point alone, Gaussian smearing of 0.01 eV and a dipole correction. Each gas is one molecule in a box, at the same cutoff. Structures were converged on r²SCAN+rVV10's own forces, to 0.03 eV/Å unless a doubt says otherwise, by our optimiser, in which a learned potential only chooses the next point. Each energy is then a single point with a search for lower electronic states, magnetic ones included. The values in HSE06-D3(BJ), rev-vdW-DF2, RPBE and ωB97M-V are such single points on r²SCAN+rVV10's structures, and not those methods' own minima or saddles. RPBE has no dispersion term, so can put a state that dispersion binds, as it does a large adsorbed molecule, far too high.", "search": "Paths were searched with the potential PET-MAD (PET-MAD-S 1.6, learned from r²SCAN without spin), with D3(BJ) added. From 5 choices of reacting atoms it relaxed 100 poses with the bonds half made, tried to climb from 10 of them to saddles, and drove the bonds from 10 other starts, and found 7 paths, repeats included. The choices were of these sorts: over two bonded atoms; over two atoms that aren't bonded. One of the lowest paths was then tried in DFT. A lower path, or another reaction altogether, may exist. Any barrier between the gas and the path's start wasn't searched for in DFT. Beside those counts, a second search from 30 new starts, with another learned potential, offered DFT two further paths. DFT also relaxed another form of the surface before the step, which was built with the same rearrangement as in one of the step's products.", "zero_point_terms": "They are harmonic, from the vibrations of 10 atoms at and around the reacting bonds, with all the others held.", "warnings": "The optimiser's points go through the program's interface for dynamics, which can warn of a trajectory's energy whenever the search jumps to an unrelated structure. A real change of electronic state at a given structure shows against its single point, and is then listed as a doubt."}, "known_errors": ["This sort of step hasn't been checked against measurements. Where 17 saddles from the same search were set against experiments, mostly for small molecules on silicon and metals, r²SCAN+rVV10's energy from the gas was off by 0.38 eV on average (70% of their mean size), and too low in 16.", "In a random 44 steps with a whole barrier, a harder search from another seed moved that by a mean 0.04 eV (3%), and lowered no highest saddle by over 0.05 eV, but in two it found only a barrier 0.3 or 0.5 eV (5 or 48%) higher. Of eight with a partial or stray path, it lowered one by 1.05 eV (75% of those barriers' mean). Of 11 with no barrier, it gave a saddle in one. ", "Energies are electronic ones, extrapolated to no smearing, with no zero-point, thermal or entropy terms and no spin–orbit coupling. They hold for this slab and coverage, and the slab's size wasn't varied for this case.", "A surface that earlier steps prepared may not be in its lowest form. "], "reacting_bonds": {"mechanism_searched": "The molecule's Cl goes to Hf. Its H is drawn towards O, but may end elsewhere.", "site_and_mechanism": "over two bonded atoms", "bonds_to_form": ["Hf85–Cl101"], "bonds_to_break": ["Cl101–H102"], "pairs_that_the_search_drew_together": ["O93–H102"], "bonds_free_to_break_or_stay": ["Hf85–O93"]}, "outcome": "No barrier was found along this path. DFT followed it downhill to the reacted state. It starts 0.21 eV below the reactants apart, with the gas's nearest atom 2.4 Å from one of the surface's.", "values": [{"quantity": "barrier from the path's start to its end", "definition": "No saddle was found, in r²SCAN+rVV10. The other methods didn't test that.", "eV": {"r²SCAN+rVV10": 0.0}}, {"quantity": "reaction energy"}, {"quantity": "reaction energy, from a lower form of the surface"}], "notes": ["A separate search over sites and conformers found no product of this equation alone that lies more than 0.05 eV below this path's."], "states": {"about": "All of these are r²SCAN+rVV10's, unless a key names another method. An atom's number is its place in the cell, and a bonded neighbour is any atom within about 1.3 times the sum of the covalent radii, which at a saddle can be a mere contact. Energies count from the surface before the step, with any arriving gas far away. Stiff vibrations are the harmonic ones above 1300 cm⁻¹, of the atoms around the reacting bonds alone. A slab's gap and edges are those of the whole thin slab at its k-points, surface states and underside included, so they aren't the material's own. Where a molecule has no bound empty level, its LUMO is a state of its box. The dipole is the whole cell's, and is positive where its positive end is on top.", "in_order": [{"state": "the surface before the step", "is": "a minimum", "lengths_Å": {"Hf85–O93": 1.94}, "bonded_neighbours_Å": {"Hf85": "O93 1.94, O77 2.01, O74 2.10, O69 2.14, Cl97 2.55, Cl99 2.66", "O93": "Hf85 1.94, Hf81 1.98"}, "bader_charges_e": {"Hf85": 2.63, "O93": -1.27}, "gap_eV": {"r²SCAN+rVV10": 4.25, "HSE06-D3(BJ)": 5.29}, "band_edges_from_the_vacuum_eV": {"r²SCAN+rVV10": {"highest_filled": -7.45, "lowest_empty": -3.2}, "HSE06-D3(BJ)": {"highest_filled": -8.12, "lowest_empty": -2.83}}, "dipole_e_Å": -0.03, "angles_deg": {"Hf85–O93–Hf81": 116}}, {"state": "the arriving gas", "is": "a molecule of HCl", "lengths_Å": {"Cl101–H102": 1.28}, "stiff_vibrations_per_cm": [2974], "bonded_neighbours_Å": {"Cl101": "H102 1.28", "H102": "Cl101 1.28"}, "bader_charges_e": {"Cl101": -0.29, "H102": 0.29}, "homo_lumo_gap_eV": {"r²SCAN+rVV10": 7.77, "HSE06-D3(BJ)": 8.29}}, {"state": "the path's start", "is": "no minimum, but the point from which DFT's free relaxation began, as the potential's search placed it", "energy_eV": -0.21, "lengths_Å": {"Hf85–Cl101": 4.49, "Cl101–H102": 1.28, "O93–H102": 2.43, "Hf85–O93": 1.95}}, {"state": "the path's end", "is": "a minimum", "energy_eV": -1.06, "lengths_Å": {"Hf85–Cl101": 2.5, "Cl101–H102": 2.58, "O93–H102": 0.97, "Hf85–O93": 2.11}, "stiff_vibrations_per_cm": [3767], "bonded_neighbours_Å": {"Hf85": "O77 1.99, O74 2.08, O93 2.11, O69 2.29, Cl101 2.50, Cl99 2.65, Cl97 2.80", "O93": "H102 0.97, Hf81 2.09, Hf85 2.11", "Cl101": "Hf85 2.50, Hf83 3.14", "H102": "O93 0.97"}, "bader_charges_e": {"Hf85": 2.66, "O93": -1.31, "Cl101": -0.7, "H102": 0.63, "sum over the atoms from the gas": -0.06}, "gap_eV": {"r²SCAN+rVV10": 4.08, "HSE06-D3(BJ)": 5.07}, "dipole_e_Å": -0.12, "other_bonds_since_the_reactants": "Hf83–Cl101 formed"}]}, "structures": {"about": "Positions in Å of the reacting groups and the atoms that hold them, with the vacuum along +z. The minima and saddles are r²SCAN+rVV10's. The slab is periodic in its plane, so two bonded atoms may be printed a cell apart.", "the path's start": "O69 2.70 1.27 13.40; O74 3.23 -1.25 13.89; O77 5.04 1.56 14.38; Hf81 1.47 2.92 14.80; Hf83 6.58 2.79 14.83; Hf85 3.59 0.40 15.14; O93 2.55 1.79 16.03; Cl97 5.56 -0.87 16.12; Cl99 2.69 -1.26 17.00; Cl101 3.82 1.78 19.41; H102 3.05 1.96 18.40", "the path's end": "O69 2.75 1.29 13.50; O74 3.23 -1.21 13.99; O77 5.16 1.43 14.28; Hf81 1.44 2.94 14.68; Hf83 6.55 2.78 14.90; Hf85 3.83 0.32 15.27; O93 2.58 1.84 16.04; Cl97 5.12 -1.95 16.28; Cl99 2.47 -1.02 17.10; Cl101 5.18 1.15 17.21; H102 2.75 1.97 16.98"}, "run_times": ["search for the lowest product with the learned potential PET-MAD and D3(BJ), 3 runs (98 to 102 atoms): 407 to 531 s each on 16 vCPUs (AMD EPYC).", "r²SCAN+rVV10 relaxation, with the learned potential PET-MAD choosing the steps, 10 runs (96 to 102 atoms): 36 to 193 s each on 16 vCPUs (AMD EPYC, AMD EPYC 9755).", "r²SCAN+rVV10 single point, with a search for lower electronic states, 12 runs (96 to 102 atoms): 84 to 277 s each on 16 vCPUs (AMD EPYC, AMD EPYC 9755, Intel Xeon).", "r²SCAN+rVV10 relaxation of a molecule in the DFT code, with the learned potential PET-MAD choosing the steps (2 atoms): 11 s on 8 vCPUs (AMD EPYC).", "r²SCAN+rVV10 single point of a molecule in the DFT code, with a search for lower electronic states (2 atoms): 15 s on 8 vCPUs (AMD EPYC).", "relaxations with the learned potential PET-MAD and D3(BJ) (100 atoms): 294 s on 8 vCPUs (AMD EPYC).", "search for the step's paths with the learned potential PET-MAD and D3(BJ) (102 atoms): 2,690 s on 16 vCPUs (AMD EPYC).", "starts for a second search with the learned potential PET-MAD and D3(BJ) (102 atoms): 541 s on 8 vCPUs (AMD EPYC).", "searches for saddles and their ends with a learned potential, and not DFT (102 atoms): 142 s on one shared H100.", "single points on a second search's paths with the learned potential PET-MAD and D3(BJ) (102 atoms): 124 s on 4 vCPUs (AMD EPYC).", "r²SCAN+rVV10 search for saddles and their ends in the DFT code, with the learned potential PET-MAD choosing the steps (102 atoms): 227 s on 16 vCPUs (Intel Xeon).", "rev-vdW-DF2 single point of a molecule in the DFT code, with a search for lower electronic states (2 atoms): 12 s on 8 vCPUs (AMD EPYC).", "RPBE single point of a molecule in the DFT code, with a search for lower electronic states (2 atoms): 6 s on 8 vCPUs (AMD EPYC).", "HSE06-D3(BJ) single point of a molecule in the DFT code, with a search for lower electronic states (2 atoms): 14 s on 8 vCPUs (AMD EPYC).", "ωB97M-V single point of a molecule in the DFT code, with a search for lower electronic states (2 atoms): 33 s on 8 vCPUs (AMD EPYC).", "rev-vdW-DF2 single point, with a search for lower electronic states, 3 runs (100 to 102 atoms): 38 to 100 s each on 16 vCPUs (AMD EPYC, AMD EPYC 9755).", "RPBE single point, with a search for lower electronic states, 3 runs (100 to 102 atoms): 33 to 111 s each on 16 vCPUs (AMD EPYC, AMD EPYC 9755, Intel Xeon).", "HSE06-D3(BJ) single point, with a search for lower electronic states, 2 runs (100 to 102 atoms): 17 to 19 s each on one H200.", "ωB97M-V single point, with a search for lower electronic states, 2 runs (100 to 102 atoms): 37 to 38 s each on one H200.", "r²SCAN+rVV10 force constants by finite differences in the DFT code, 2 runs (100 to 102 atoms): 419 to 444 s each on 16 vCPUs (AMD EPYC).", "r²SCAN+rVV10 force constants by finite differences in the DFT code (2 atoms): 27 s on 8 vCPUs (AMD EPYC).", "HSE06-D3(BJ) single point, with a search for lower electronic states (100 atoms): 20 s on one H100.", "ωB97M-V single point, with a search for lower electronic states (100 atoms): 44 s on one H100."]}